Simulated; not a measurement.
{"formula": "Cu4Te2SeS", "space_group": "I-42m", "property": "band gap", "method": {"name": "HSE06, without phonons or spin–orbit coupling", "program": "dft", "known_error": "In our tests HSE06 closed several narrow gaps, of up to 0.3 eV, and an optical one of 0.75 eV. A zero can also be false where the real crystal has a lower symmetry."}, "notes": ["The calculation keeps the crystal's symmetry, so it could miss a gap that needs orbitals or charges to order, or atoms to pair."], "values": {"band_gap_eV": 0.0, "band_gap_with_spin_orbit_eV": null}, "structure": {"cell": {"a": 5.49, "c": 11.411}, "sites": [["Cu", "8i", 0.24, 0.24, 0.3933], ["Te", "4d", 0, 0.5, 0.25], ["Se", "2a", 0, 0, 0], ["S", "2b", 0, 0, 0.5]], "relaxed_in": "r²SCAN", "starting_structure": "a calculated one from the Alexandria database"}, "ground_state": {"method": "r²SCAN", "program": "dft", "energy_above_hull_meV_per_atom": 9, "band_gap_eV": 0.0, "band_gap_with_spin_orbit_eV": 0.0, "magnetic_order": "none"}, "notes_on_the_results": {"notes": ["HSE06 with spin–orbit coupling wasn't run, since so plain a metal would have no gap with it either."]}, "run_times": {"this_property": ["HSE06 single point with band energies (8 atoms, 5×5×5 k-mesh, bands at 8 k-points): 39 s on 16 vCPUs (AMD EPYC).", "HSE06 single point (8 atoms, 5×5×5 k-mesh): 32 s on 16 vCPUs (AMD EPYC).", "Together these used 19 vCPU-minutes."]}}